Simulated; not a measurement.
{"formula": "IrSbAs", "space_group": "P2_1/c", "property": "Mössbauer parameters", "of": {"nucleus": "121Sb"}, "method": {"name": "r²SCAN", "program": "dft", "known_error": "In our tests its isomer shifts missed 16 measured ones by 0.5 mm/s on average, and its quadrupole couplings missed 83 measured ones of various elements, three of them Sb's, by 10% in the median."}, "notes": ["The parameters are for atoms at rest. Velocities are for the γ ray of 37.13 keV. The coupling is eQVzz, for the ground level's tabulated quadrupole moment Q of −543 mb (Stone, IAEA, INDC(NDS)-0833, 2021).", "The isomer shift is against InSb, from the density at the nucleus by a straight line that is fitted to the measured shifts of 16 sites. In our tests that line put InSb itself at +0.47 mm/s, and not at zero. How well it ranks similar crystals hasn't been tested.", "Spin–orbit coupling is left out, which can move the gradients at and beside Ir and Sb. In our tests it moved some heavy elements' by next to nothing, and Bi's in Bi₂Se₃ by over half.", "The remaining notes are on the crystal's structure and ground state.", "The crystal lies 108 meV per atom above another structure of this formula, one from Alexandria in space group P2_1/c too but with its atoms arranged differently."], "caution": "The crystal's structure or ground state is in some doubt; see the notes after the results.", "structure": {"cell": {"a": 6.354, "b": 6.354, "c": 6.503, "beta": 113.93}, "sites": [["Ir", "4e", 0.2419, 0.0086, 0.2144], ["Sb", "4e", 0.1644, 0.6302, 0.3161], ["As", "4e", 0.3501, 0.1319, 0.6175]], "relaxed_in": "r²SCAN", "starting_structure": "a calculated one from the Materials Project"}, "values": {"sites": {"Sb": {"isomer_shift_mm_per_s": 0.17, "quadrupole_coupling_mm_per_s": 9.72, "Vzz_1e21_V_per_m2": -22.2, "asymmetry": 0.51, "Vzz_axis": "at 33° to its shortest bond (to Ir)"}}}, "ground_state": {"method": "r²SCAN", "program": "dft", "energy_above_hull_meV_per_atom": 108, "magnetic_order": "none"}, "notes_on_the_results": {"notes": ["By Löwdin's projections, Sb's valence shell holds 1.65 s and 3.16 p electrons, of which the p orbital along the axis of Vzz holds 1.18 electrons, and the two across it 0.99 each on average. These counts move charge from anions to cations, so they compare only between sites with like neighbours, and to about 0.03 electron. In our tests an imbalance of under 0.2 electron followed the gradient poorly. In a few test crystals an s electron was worth about −19 mm/s of shift, and a p electron +1.", "The remaining notes are on the crystal's structure and ground state.", "In r²SCAN, a gap as narrow as this crystal's is often half the real one, or less."]}, "run_times": {"this_property": ["r²SCAN single point with electric field gradients (12 atoms, 180 k-points): 43 s on 4 vCPUs (Intel Xeon).", "r²SCAN single point (12 atoms, 180 k-points): 63 s on 4 vCPUs (Intel Xeon).", "Together these used 7.1 vCPU-minutes."]}}